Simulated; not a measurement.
{"material": "amorphous Bi₅₉Nb₄₁ oxide", "family": "optical oxide films and glasses", "design": {"base": "Bi", "second": "Nb", "second_percent": 41, "third": null, "third_percent": 0, "fourth": null, "fourth_percent": 0}, "nominal_atomic_percent": {"Bi": 20.27, "Nb": 14.09, "O": 65.64}, "method": "The learned potential PET-MAD-S 1.6 cooled 6 melts of about 99 atoms (starting temperature 3700 to 4300 K) at 82 to 94 K/ps, with its pressure corrected to DFT's, to 45% of their starting temperature, and then to 300 K in a few ps. r²SCAN+rVV10 then relaxed each glass's atoms and volume at 0 K. Springs kept the hot anions from pairing. So fast a quench leaves more disorder than a real glass has, and the composition may really crystallise or unmix. VASP then calculated the cells in r²SCAN+rVV10 at one k-point, without spin. A cell counts as relaxed if no force is over 0.15 eV/Å. A learned potential proposes how the ions follow a strain or a field, and directions in which it slides are pinned. That can leave one cell's modulus a fifth too high. The moduli are Voigt's averages, an upper bound. Neighbours are counted within 1.32 times the cation's usual distance to its three nearest anions, and their means are over the cations. The mean bond length averages each kind of bond's median. The formation energy is from the elements' crystals and molecules, whose runs had their own cutoff and k-meshes, with no correction. The electrons' responses are plain r²SCAN's. ε∞ and the Born charges are from our DFT code, by perturbation theory on a 3×3×3 mesh, and the ions' part of κ from its r²SCAN+rVV10 forces at one k-point. For the charges and the ions' part, our DFT code first relaxed each cell's atoms and volume again, in r²SCAN+rVV10. ε∞, the other values and any relaxed structure shown are of the cells as VASP had relaxed them. The spectrum is VASP's, of independent electrons on a 2×2×2 mesh, with the empty bands raised by HSE06's shift. Tauc's line is fitted where α is 30,000 to 200,000 per cm, and no gap is given where it ends well below the cells' lowest transitions. The index is at 633 nm, from our DFT code's ε∞, with that spectrum's dispersion.", "check_against_measurements": {"summary": "Against measurements on dense films and bulk glasses of oxides and oxynitrides, this method's mean error, and its root-mean-square error in a change, were: density 1% low and 5% (45 cases); Young's modulus 18% low and 21% (29 cases); index 1% high and 3% (34 cases); dielectric constant κ 3% low and 37% (76 cases); Tauc gap 13% low and 23% (31 cases, and 1 with no value). Over amorphous materials of all sorts, they were 1% high and 2% for 50 bond lengths, and 1% high and 13% for 53 coordination numbers. No formation energy or thermal conductivity was compared. Those cases had ε∞, the Born charges and the forces from VASP, so the index and κ with our DFT code's haven't been compared with measurements.", "properties": {"density": {"bar": "met", "least_change_taken_as_resolved": "12%"}, "Young's modulus": {"bar": "missed, with an error in a change of 21% (23% among films), against a bar of 11% and 64% for predicting no change", "least_change_taken_as_resolved": "26%"}, "refractive index": {"bar": "missed, with an error in a change of 4.1% among films, against a bar of 3.5% and 19% for predicting no change", "least_change_taken_as_resolved": "7%"}, "dielectric constant κ": {"bar": "missed, with an error in a change of 37% (45% among films), against a bar of 15% and 90% for predicting no change", "least_change_taken_as_resolved": "57%"}, "Tauc gap": {"bar": "missed, with an error in a change of 23%, against a bar of 9% and 39% for predicting no change", "least_change_taken_as_resolved": "26%"}, "mean bond length": {"bar": "missed, with an error in a change of 2.7% among films, against a bar of 2% and 22% for predicting no change", "least_change_taken_as_resolved": "4%"}, "mean coordination number": {"bar": "missed, with an error in a change of 13% (15% among films), against a bar of 10% and 69% for predicting no change", "least_change_taken_as_resolved": "17%"}}}, "density_g_per_cm3": {"mean": 6.983, "standard_error": 0.126, "cells": 6}, "youngs_modulus_gpa": {"mean": 63.212, "standard_error": 1.343, "cells": 4}, "refractive_index": {"mean": 2.331, "standard_error": 0.036, "cells": 4}, "static_dielectric_constant": {"mean": 33.012, "standard_error": 2.558, "cells": 4}, "tauc_gap_ev": {"mean": 3.747, "standard_error": 0.064, "cells": 4}, "mean_coordination": {"mean": 5.672, "standard_error": 0.065, "cells": 6}, "mean_bond_length_angstrom": {"mean": 2.184, "standard_error": 0.007, "cells": 6}, "formation_energy_ev_per_atom": {"mean": -2.105, "standard_error": 0.009, "cells": 6}, "reuss_lower_bound_on_youngs_modulus_gpa": 57.386, "neighbours": {"Bi": {"O": {"number": 5.708, "median_distance_angstrom": 2.328}}, "Nb": {"O": {"number": 5.619, "median_distance_angstrom": 1.975}}, "O": {"Bi": {"number": 1.756, "median_distance_angstrom": 2.328}, "Nb": {"number": 1.21, "median_distance_angstrom": 1.975}}}, "spectrum": {"note": "Near and below the gap it includes the defect states that so fast a quench leaves.", "photon_energy_ev": [2.7, 3.2, 3.7, 4.2, 4.7, 5.2, 5.7, 6.2, 6.7], "epsilon_2": [0.0, 0.0, 0.014, 0.765, 2.863, 4.763, 6.295, 6.988, 7.189]}, "notes_on_the_results": {"remarks": ["Cell 3 gave no elastic constants. They came out unstable, which this method's noise can cause.", "Cell 5 gave no elastic constants. They came out unstable, which this method's noise can cause.", "HSE06's highest filled and lowest empty levels at Γ, which may be a defect's, lie 3.97, 3.77, 3.65, 3.83 eV apart in the cells. It puts the six levels on each side of the gap 0.83 eV further apart, on average, than r²SCAN does.", "Tauc's line is fitted to the cells' mean r²SCAN spectrum of independent electrons, raised by that much, where α is 30,000 to 200,000 cm⁻¹. α first reaches 10,000 cm⁻¹ at 3.90 eV and 100,000 cm⁻¹ at 4.40 eV.", "The cells' own indices are 2.312, 2.381, 2.237, 2.392, and those cells' mean density is 7.027 g/cm³."]}, "run_times": ["r²SCAN response to a field in our DFT code, 8 runs (99 atoms): 32 to 41 s each on one H100.", "r²SCAN+rVV10 relaxation in our DFT code, 4 runs (99 atoms): 105 to 491 s each on 8 vCPUs (AMD EPYC, Intel Xeon).", "r²SCAN+rVV10 force constants in our DFT code, along moves proposed by the learned potential PET-MAD-S 1.6, 4 runs (99 atoms): 253 to 476 s each on 8 vCPUs (AMD EPYC, Intel Xeon)."]}